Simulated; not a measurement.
{"series": "Core levels of the products of the adsorption of compounds of Mo on fluorinated wurtzite ZnO(10-10), with 11.9 F per nm²", "what_changes": "the ligands", "about": "These values are gathered from the members' own records, and the series may have further members that aren't given here. A pair of members is compared in the methods that have both. The methods disagree on it if two put it in opposite orders, each by more than any stated margin, and it's otherwise too close to tell if one is within that margin. Signs are counted likewise. A percentage is null where the mean size is within the margin. Agreement between methods doesn't show that they're right.", "quantities": [{"quantity": "shift from the substrate's own line, of a surface atom that the species has changed, in eV", "methods_and_checks": ["Plane-wave PAW DFT in VASP 6.6.1, as the difference of total energies with and without a core hole, corrected on a surface for the hole's periodic images. Each functional takes the same structure, which r²SCAN+rVV10 in our DFT code relaxed, mostly from a learned potential's proposal. Each element's binding energies are tied to one measured line, so the functionals' agreement on their size shows little, and it's their changes between members that test them. The runs have a frozen core, and on our test molecules r²SCAN's 2p shifts of Al, Si, P and S were on average 6 to 7% larger than all-electron PySCF's, by up to 0.6 eV, and some metals' were off by as large a share or more. A small shift whose initial- and final-state parts nearly cancel can be off by a larger one. A member with unlike atoms of an element gives the sort that its note names. Unless the quantity names an element, that atom can be of another element from one member to the next, as the one that binds comes first. Outside metals each face has its own zero, its vacuum level, so a change of binding energy between faces includes that of their potentials, and spectra wouldn't show it as it stands. Members can differ in their site and coverage, and their own records have the known errors."], "members": [{"member": "MoO2Cl2", "note": "2p3/2 of surface Zn bonded to 2 O and 2 F, and to Cl of the species; its sort is unchecked against measurements", "r²SCAN": 0.77, "HSE06": 0.78, "PBEsol": 0.66}, {"member": "MoF6", "note": "2p3/2 of surface Zn bonded to 2 F and O, and to 2 F of the species; its sort is unchecked against measurements", "r²SCAN": 0.99, "HSE06": 1.07, "PBEsol": 0.84}], "agreement": {"margin": 0.1, "all methods": {"on_each_member's_sign": {"agree": 2, "disagree": 0}, "on_each_pair's_order": {"agree": 1, "disagree": 0}}, "HSE06 against r²SCAN": {"on_each_member's_sign": {"agree": 2, "disagree": 0}, "on_each_pair's_order": {"agree": 1, "disagree": 0}, "mean_difference": 0.045, "mean_absolute_difference_as_percent_of_the_mean_size": 5.1, "mean_absolute_difference_in_changes_between_members_as_percent_of_their_mean_size": 31.8}, "PBEsol against r²SCAN": {"on_each_member's_sign": {"agree": 2, "disagree": 0}, "on_each_pair's_order": {"agree": 1, "disagree": 0}, "mean_difference": -0.13, "mean_absolute_difference_as_percent_of_the_mean_size": 14.8, "mean_absolute_difference_in_changes_between_members_as_percent_of_their_mean_size": 18.2}}}]}